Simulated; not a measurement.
{"formula": "Ra3CoO5", "space_group": "I4/mcm", "property": "band gap", "method": {"name": "HSE06, without phonons or spin–orbit coupling, but for the values that name the coupling", "program": "dft", "known_error": "In our tests on 44 magnetic insulators of 3d metals, HSE06 missed the measured gap, mostly an edge of absorption, by 0.7 eV on average, and was usually too wide."}, "notes": ["Whether the gap is direct is judged in the zone of the magnetic cell, which is twice as large as the crystal's primitive cell and folds its bands.", "That is with the moments along c, and is only an estimate, since a magnet's band edges may be other states in the two methods.", "The remaining notes are on the crystal's structure and ground state.", "Nearly all the compounds of Ra from which the hull is built are copies of like elements' compounds, so a missing competing phase is likelier than usual.", "r²SCAN+U can choose the wrong magnetic order, or give one to a crystal that really has none."], "caution": "The crystal's structure or ground state is in some doubt; see the notes after the results.", "structure": {"cell": {"a": 7.521, "c": 11.842}, "sites": [["Ra", "4a", 0, 0, 0.25], ["Ra", "8h", 0.1776, 0.6776, 0], ["Co", "4b", 0, 0.5, 0.25], ["O", "4c", 0, 0, 0], ["O", "16l", 0.1348, 0.6348, 0.3415]], "relaxed_in": "r²SCAN+U (U = 2.3 eV on Co)", "starting_structure": "a guess, made by putting other elements into another crystal's structure, with its cell estimated from like compounds, by learned potentials and a fit to DFT's volumes"}, "values": {"band_gap_eV": 1.98, "gap_type": "direct", "least_direct_gap_eV": 1.98, "band_gap_with_spin_orbit_eV": 1.88, "sizes_of_the_largest_moments_within_atomic_spheres_μB": {"Co": 3.05, "O": 0.38}}, "ground_state": {"method": "r²SCAN+U", "program": "dft", "energy_above_hull_meV_per_atom": 0, "band_gap_eV": 0.89, "band_gap_with_spin_orbit_eV": 0.79, "magnetic_order": "antiferromagnetic"}, "notes_on_the_results": {"notes": ["The gap with spin–orbit coupling is HSE06's, less the 0.10 eV that the coupling takes from the gap in r²SCAN+U on this structure.", "The remaining notes are on the crystal's structure and ground state.", "The ground state's band edges weren't searched for again with spin–orbit coupling, so its gap with that may be too wide."]}, "run_times": {"this_property": ["HSE06 single point (36 atoms, 8 k-points, spin-polarised): 46 s on 32 vCPUs (Intel Xeon)."]}}